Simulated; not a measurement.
{"formula": "LaIr3Sn2", "space_group": "P6/mmm", "property": "optical response and colour of a metal", "method": {"name": "r²SCAN", "program": "dft", "known_error": "In our tests on 21 metals, its reflectance near 633 nm missed the measured one by 4 percentage points in the median, but by 19 to 28 in copper, TiN and AuAl₂, and in an earlier test by 38 in VN."}, "notes": ["The spectrum is that of independent particles, without local fields or spin–orbit coupling. The free electrons' damping isn't calculated, but taken as 0.1 eV. The transitions between bands are smeared by 0.1 eV, and their lifetimes, which would smooth peaks and dips, are left out.", "A reflectance is a flat surface's at normal incidence, and the colour is that of its mirror reflection in daylight. They and ε are means over polarisations. The film is free-standing and has that mean ε, and the sunlight is AM1.5G. The sphere is far smaller than the wavelength, and a value for a range is a mean over photon energy. The dip is the lowest clear local minimum from 390 to 750 nm, and its place is only rough.", "r²SCAN misplaces the f levels of La, so the transitions from or to them are unreliable.", "The lowest plasmon is taken as the first energy at which ε₁ rises through zero with an ε₂ under 2, or under 5 if that zero is sharp. The strongest peak of energy loss can lie far higher. Over 8 eV ε₁ often grazes zero, so the plasmon can be many eV wide, and another zero could have counted. Its energy hasn't been tested against measurement."], "structure": {"cell": {"a": 5.83, "c": 4.112}, "sites": [["La", "1a", 0, 0, 0], ["Ir", "3g", 0.5, 0, 0.5], ["Sn", "2c", "1/3", "2/3", 0]], "relaxed_in": "r²SCAN", "starting_structure": "a calculated one from the Alexandria database"}, "values": {"unscreened_plasma_energy_of_free_electrons_eV": 4.74, "least_unscreened_plasma_energy_over_polarisations_eV": 2.38, "polarisation_of_plasmon_and_onset": "along c", "lowest_plasmon_eV": 13.85, "interband_onset_eV": null, "reflectance_percent": {"450 nm": 43, "550 nm": 56, "633 nm": 61, "650 nm": 62}, "permittivity_at_633_nm": {"ε1": -3.9, "ε2": 18}, "dip_in_reflectance": {"wavelength_nm": 480, "reflectance_percent": 37}, "interband_ε2": {"0.5 eV": 35, "0.75 eV": 43, "1 eV": 23, "1.25 eV": 21, "1.5 eV": 22, "2 eV": 17, "3 eV": 13, "5 eV": 8.6}, "plasmonic_quality_−ε1/ε2_at_633_nm": 0.22, "colour_CIELAB": {"L*": 79, "a*": 5, "b*": 12, "C*": 13}, "sunlight_absorbed_by_an_opaque_piece_percent": 40, "daylight_through_a_10_nm_film_percent": 33, "width_of_hyperbolic_range_eV": 0.0, "absorption_of_a_small_sphere_in_water_um2_per_um3": {"400 to 700 nm": 19, "700 to 1350 nm": 3.3}, "mean_interband_ε2_from_800_to_2500_nm": 28}, "ground_state": {"method": "r²SCAN", "program": "dft", "energy_above_hull_meV_per_atom": 75, "magnetic_order": "none"}, "notes_on_the_results": {"notes": ["The free electrons' plasma energy is 4.74 eV (2.4 across c and 7.5 along c). The plasmon is given for light polarised along c, where the crystal conducts best. That polarisation's ε₁ first rises through zero at 2.51 eV, but with an ε₂ of 7.0 that is too damped to count as a plasmon. The lowest zero that is sharp, or has little loss, is the plasmon at 13.85 eV.", "Up to 8 eV, the mean ε₂ of the transitions between bands has local peaks of 15 at 2.9 eV, 10 at 5.6 eV and 8.5 at 6.8 eV. For light polarised along c, the ε₂ of the transitions between bands is already over 1 at 0.3 eV, the lowest energy that is looked at, so no onset is given. A clear window, in which it stays under 1 just above the plasmon, is looked for only where the plasmon lies under 5 eV.", "At 633 nm, by axis, ε is −0.32 + 22i across c and −11 + 8.4i along c. Depending on the polarisation, it reflects 56% across c and 72% along c, a contrast of 17 points by the unrounded values.", "Between 0.5 and 5 eV, a small sphere of it in water absorbs with its most prominent peak at 3.80 eV, where its cross-section for each volume is 44 μm² per μm³ and ε is 0.54 + 6.8i for the polarisation that absorbs most. The sphere's plasmon needs ε₁ near −3.5 and a small ε₂.", "From 0.34 eV to 1.94 eV, ε₁ is negative for one polarisation and positive for another, and that is the widest of several such stretches. But to count as hyperbolic it has to be larger in size than ε₂ in both, and no such range is 0.05 eV wide. Within that stretch it comes nearest at 1.16 eV, where ε is 17 + 23i across c and −58 + 18i along c."]}, "run_times": {"this_property": ["r²SCAN single point with independent-particle optics (6 atoms, 704 k-points, 110 bands, k·p interpolation between the k-points): 89 s on 4 vCPUs (Intel Xeon)."]}}